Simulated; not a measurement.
{"film": "amorphous InGaZnO₄ (cooled at 270 K/ps)", "defect": "one added H", "method": "Plane-wave PAW DFT in VASP 6.6.1, with the potentials In_d, Ga_d_GW, Zn, O and H, at 450 eV, in a periodic amorphous cell of about 72 metal atoms, made self-consistent at the one k-point (¼, ¼, ¼). Each run begins with a rough one in PBEsol, which in a charged cell gives a BRMIX warning, as it starts from neutral atoms. Every run is a single point at a structure that r²SCAN relaxed in our DFT code, in a cell that a learned potential had quenched. A defect's structure is a minimum from a search about one site. It needn't be the lowest there, nor its charge the stable one. The cell has one defect for about 100 O, and a uniform background cancels any charge. Its O are matched to the perfect film's by the least movement, which also names any vacant site, and a distance from the defect is from the nearest of that site and its H. The O K edge is the absorption of X-rays by one O's 1s electron, in the dipole approximation, as the mean of three polarisations. The cell is made self-consistent, without spin, with a whole 1s electron or half of one taken from that O and from the cell, in the meta-GGA r²SCAN or LAK. With that density held, the empty levels are found at four special k-points. A line's energy is its level, plus the cost in total energy of the whole hole in the same functional, plus one constant for each method, which puts crystalline ZnO's highest peak at 537.6 eV, the median of seven published spectra, which span 1.1 eV. Lines are Gaussians, 1 eV wide at half height, and there are no vibrations or excitations of a second electron. Everything is for 528 to 548 eV. The edge is where the cross-section first reaches 0.25 Mb, the mean energy is weighted by it, and a peak is a maximum that stands out by 3% of the highest. An initial-state shift is the depth of r²SCAN's 1s level with no hole, less the mean in the perfect cell. For that, the levels of the half of the atoms that lie furthest from the defect are aligned with the perfect cell's. The O is the hydroxyl's, or at a vacancy the one within 4 Å whose level the vacancy changes most, up or down. It's compared with the O at the same site of the perfect film. A film's spectrum would be the mean over all its O. The initial-state shifts aren't corrected for the charged defect's periodic images or background. In, Ga and Zn count as bonded to O within 2.65, 2.35 and 2.5 Å, and to H within 2.45, 2.2 and 2.25, and H to O within 1.3.", "film's_making": "The film is modelled by 8 cubic, periodic and stoichiometric cells of 168 atoms, with no surface and no hydrogen of their own. A learned potential cooled each from a melt, at 270 K/ps from 1,900 to 700 K, at no pressure. r²SCAN relaxed the cells to zero pressure, though a cube keeps a shear stress of about 1 GPa, and aged them: it put a vacancy (neutral, and +2) or a proton at each O, or a hydride beside each metal atom, relaxed, undid that and relaxed again, and kept any form that was over 0.04 eV lower with no O–O or metal–metal bond. A wider search can still find lower ones. A sputtered or ALD film isn't made so, and its structure may differ.", "known_errors": "At three sites in r²SCAN with a whole hole, a 3×3×3 mesh in place of the four k-points changed the cross-section by 1% on average, and moved the edge and peaks by at most 0.1 eV, though a faint peak can come or go. No larger cell was tried, and no second code has repeated a spectrum.", "lab_check": "Six measured peaks of crystalline β-Ga₂O₃, In₂O₃ and Mg(OH)₂ were compared with our nearest ones. On the scale that we had fixed beforehand, from the highest peaks of ZnO and MgO, r²SCAN's with a whole hole were 1.0 eV off on average, or 30% of the peaks' spacing, which misses our bar of 15%. That matched different peaks of MgO, so after seeing the spectra we set the scale here on ZnO alone. On it the miss is 0.5 eV (15%) with a whole hole in either functional, which is no fresh test. Half a hole does as well on the oxides, but gives no separate first peak in the hydroxide. The heights weren't checked, and we found no measured spectrum of a film like these or of a defect.", "series": "O K edges: added H atoms in amorphous InGaZnO₄ (cooled at 270 K/ps)", "cell": {"name": "cell 2, site 153", "atoms_with_no_defect": "In24 Ga24 Zn24 O96", "side_Å": 13.05, "film's_density_g/cm³": 5.75}, "charge": "+1", "hydrogen_is": "a hydroxyl", "atoms_within_4_Å_of_the_defect_or_described_below,_by_their_numbers_in_this_cell,_xyz_in_Å": "H 168: 0.00 0.00 0.00; O 143: -0.52 0.88 -0.13; O 152: 0.72 -1.24 0.31; Zn 56: -2.00 0.54 1.13; Zn 57: 0.72 2.39 0.26; Zn 64: 0.03 -1.36 2.18; Ga 45: 0.02 -2.45 -0.87; O 94: -1.13 -1.38 -1.89; In 19: 2.31 -0.47 -1.15; In 15: -0.88 1.34 -2.18; O 166: -1.01 0.16 2.66; O 83: 0.96 0.41 -2.73; O 147: 2.35 1.69 -0.61; O 101: 1.87 1.45 2.19; O 124: 1.47 -2.30 -2.08; O 127: -3.50 -0.24 0.08; Ga 38: -2.93 -1.24 -1.57; O 98: -0.29 3.28 -1.36; O 133: -2.79 2.39 0.58; O 100: 3.67 -0.54 0.51; O 118: -3.00 0.84 -2.17; O 80: 1.87 -1.50 3.04", "O": "atom 143", "is": "a hydroxyl's O", "neighbours_(and_how_many_O_each_metal_has)": "Zn at 1.98 Å (4 O), Zn at 1.99 Å (5 O), In at 2.13 Å (5 O); H at 1.030 Å", "from_the_defect_Å": 1.03, "in_the_perfect_film": "Zn at 1.89 Å (4 O), Zn at 1.97 Å (5 O), In at 2.09 Å (6 O)", "moved_from_there_Å": 0.47, "initial-state_shift_in_r²SCAN_eV": 0.46, "of_which_the_change_from_the_perfect_film_eV": 0.91, "absorption_in_the_perfect_film": {"cross-section_in_Mb_at_every_0.5_eV_from_528_eV": {"r²SCAN, whole hole": "0.00 0.00 0.00 0.00 0.03 0.07 0.15 0.32 0.58 0.79 0.80 0.80 0.83 0.72 0.56 0.49 0.51 0.52 0.56 0.72 0.89 0.92 0.81 0.69 0.59 0.51 0.46 0.42 0.39 0.38 0.39 0.37 0.35 0.38 0.39 0.38 0.36 0.35 0.36 0.38 0.41", "r²SCAN, half a hole": "0.00 0.00 0.00 0.02 0.05 0.11 0.20 0.39 0.63 0.77 0.81 0.87 0.91 0.82 0.65 0.59 0.59 0.57 0.65 0.80 0.96 1.02 0.96 0.86 0.77 0.71 0.63 0.54 0.49 0.49 0.47 0.44 0.46 0.48 0.46 0.43 0.39 0.38 0.41 0.44 0.46", "LAK, whole hole": "0.00 0.00 0.00 0.01 0.03 0.08 0.16 0.34 0.60 0.79 0.79 0.80 0.79 0.66 0.51 0.46 0.49 0.49 0.55 0.72 0.87 0.88 0.78 0.66 0.56 0.49 0.45 0.41 0.38 0.38 0.38 0.37 0.35 0.38 0.39 0.37 0.36 0.34 0.35 0.38 0.40"}, "peaks_in_eV_(and_Mb)": {"r²SCAN, whole hole": "533.9 (0.84), 538.3 (0.93), 544.8 (0.39)", "r²SCAN, half a hole": "533.9 (0.91), 538.4 (1.02), 544.4 (0.48)", "LAK, whole hole": "533.7 (0.81), 538.2 (0.89), 544.7 (0.39)"}, "edge_eV": {"r²SCAN, whole hole": 531.33, "r²SCAN, half a hole": 531.15, "LAK, whole hole": 531.28}, "mean_energy_eV": {"r²SCAN, whole hole": 538.5, "r²SCAN, half a hole": 538.62, "LAK, whole hole": 538.49}}, "absorption_with_the_defect": {"cross-section_in_Mb_at_every_0.5_eV_from_528_eV": {"r²SCAN, whole hole": "0.00 0.00 0.00 0.00 0.00 0.00 0.00 0.01 0.03 0.08 0.16 0.29 0.43 0.48 0.54 0.64 0.64 0.63 0.69 0.75 0.75 0.81 1.00 1.19 1.35 1.46 1.47 1.16 0.80 0.67 0.61 0.53 0.47 0.38 0.30 0.28 0.32 0.34 0.33 0.31 0.28", "r²SCAN, half a hole": "0.00 0.00 0.00 0.00 0.00 0.00 0.01 0.03 0.06 0.11 0.19 0.32 0.40 0.43 0.51 0.57 0.59 0.61 0.67 0.65 0.59 0.68 0.85 0.96 0.96 1.00 1.20 1.49 1.66 1.45 1.14 0.95 0.78 0.56 0.44 0.44 0.46 0.46 0.43 0.38 0.35", "LAK, whole hole": "0.00 0.00 0.00 0.00 0.00 0.00 0.00 0.01 0.03 0.07 0.15 0.27 0.42 0.48 0.55 0.63 0.62 0.61 0.67 0.73 0.73 0.78 0.96 1.17 1.34 1.44 1.42 1.14 0.79 0.65 0.61 0.53 0.46 0.39 0.31 0.28 0.31 0.34 0.33 0.31 0.28"}, "peaks_in_eV_(and_Mb)": {"r²SCAN, whole hole": "540.8 (1.49), 546.5 (0.34)", "r²SCAN, half a hole": "537.1 (0.68), 542.0 (1.66)", "LAK, whole hole": "540.7 (1.45), 546.6 (0.34)"}, "edge_eV": {"r²SCAN, whole hole": 533.37, "r²SCAN, half a hole": 533.24, "LAK, whole hole": 533.43}, "mean_energy_eV": {"r²SCAN, whole hole": 539.99, "r²SCAN, half a hole": 540.65, "LAK, whole hole": 540.02}}, "change_from_the_perfect_film_eV": {"edge": {"r²SCAN, whole hole": 2.04, "r²SCAN, half a hole": 2.09, "LAK, whole hole": 2.15}, "mean energy": {"r²SCAN, whole hole": 1.49, "r²SCAN, half a hole": 2.02, "LAK, whole hole": 1.53}}, "run_times": ["r²SCAN ground state, with core levels and field gradients, in VASP, 2 runs (168 to 169 atoms): 606 to 799 s each on 16 vCPUs (AMD EPYC, Intel Xeon).", "r²SCAN single point with a core hole, and its absorption at that density, in VASP, 2 runs (168 to 169 atoms): 2,062 to 2,814 s each on 16 vCPUs (AMD EPYC).", "r²SCAN single point with half a core hole, and its absorption at that density, in VASP, 2 runs (168 to 169 atoms): 2,103 to 2,456 s each on 16 vCPUs (AMD EPYC).", "LAK single point with a core hole, and its absorption at that density, in VASP, 2 runs (168 to 169 atoms): 2,019 to 2,192 s each on 16 vCPUs (AMD EPYC, Intel Xeon).", "LAK ground state, with core levels and field gradients, in VASP, 2 runs (168 to 169 atoms): 852 to 898 s each on 16 vCPUs (AMD EPYC, Intel Xeon)."]}